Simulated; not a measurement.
{"material": "amorphous Si₇₇Y₁₈B₅ oxynitride with 43% N", "nominal_atomic_percent": {"B": 1.96, "N": 26.15, "O": 34.66, "Si": 30.18, "Y": 7.05}, "how_its_cells_were_made": "The learned potential PET-MAD-S 1.6 cooled 6 melts of about 100 atoms (starting temperature 3700 to 4300 K) at 100 to 120 K/ps, with its pressure corrected to DFT's, to 45% of their starting temperature, and then to 300 K in a few ps. VASP, in r²SCAN+rVV10 without spin, then relaxed each glass's atoms and volume at 0 K. Springs kept the hot anions from pairing. So fast a quench leaves more disorder than a real glass has, and the composition may really crystallise or unmix.", "cell": "Number 2 of 6. One cell's values scatter about the glass's.", "atoms_in_the_cell": {"B": 2, "N": 25, "O": 34, "Si": 29, "Y": 7}, "structure": {"method": "A learned potential's quench, last relaxed in r²SCAN+rVV10 by our DFT code.", "cubic_cell_side_angstrom": 10.825, "positions_angstrom": {"B": [[0.21, 2.81, 6.46], [0.01, 5.98, 8.81]], "N": [[2.06, 3.88, 2.44], [9.91, 6.26, 5.84], [9.85, 7.0, 8.53], [3.21, 10.11, 6.26], [3.78, 2.1, 6.37], [0.39, 6.21, 3.77], [5.26, 3.43, 8.64], [5.56, 0.33, 5.12], [6.65, 2.24, 0.05], [9.32, 8.69, 4.75], [10.31, 4.6, 9.07], [5.53, 7.76, 0.08], [7.81, 7.77, 6.76], [6.34, 5.04, 4.79], [3.55, 7.92, 8.13], [7.95, 10.75, 6.29], [0.56, 3.67, 5.36], [1.06, 9.07, 8.64], [5.93, 1.18, 7.97], [5.68, 9.38, 7.28], [3.83, 6.03, 1.79], [9.36, 7.22, 2.0], [3.78, 3.54, 0.3], [10.22, 9.83, 2.23], [2.9, 7.7, 10.45]], "O": [[5.83, 6.92, 8.38], [6.18, 10.47, 10.63], [8.09, 2.86, 8.82], [0.8, 1.68, 6.81], [9.94, 8.86, 10.48], [3.27, 5.23, 5.3], [8.23, 0.28, 3.69], [0.07, 3.06, 0.42], [0.2, 1.99, 2.8], [4.6, 3.62, 3.06], [7.48, 8.74, 9.27], [7.79, 9.1, 1.09], [9.76, 9.43, 7.51], [3.77, 8.36, 2.17], [6.23, 7.32, 2.77], [6.11, 0.65, 2.36], [3.29, 1.69, 9.17], [6.96, 2.42, 4.1], [6.14, 4.85, 10.73], [4.39, 7.64, 5.63], [8.64, 4.28, 0.37], [9.22, 4.36, 3.96], [4.04, 5.66, 9.43], [6.99, 4.17, 2.26], [1.94, 1.57, 0.91], [8.15, 5.12, 7.51], [10.68, 0.15, 4.57], [4.26, 0.91, 0.71], [1.35, 7.56, 1.93], [0.18, 5.53, 0.8], [9.66, 3.03, 6.84], [1.32, 6.3, 8.85], [1.19, 8.3, 5.24], [2.91, 0.95, 4.11]], "Si": [[9.38, 8.73, 1.21], [0.03, 6.54, 2.08], [5.87, 0.87, 0.78], [10.18, 4.41, 10.78], [3.28, 1.93, 10.8], [3.57, 4.3, 1.85], [2.08, 7.82, 8.98], [4.45, 7.26, 9.52], [8.63, 9.26, 6.31], [6.59, 2.33, 9.06], [7.13, 3.82, 0.68], [2.77, 7.37, 1.21], [6.75, 8.97, 10.71], [5.09, 7.34, 1.71], [10.48, 4.98, 4.78], [10.29, 8.63, 8.9], [6.16, 3.86, 3.67], [1.05, 2.81, 1.67], [8.9, 6.53, 7.2], [10.64, 7.52, 4.89], [4.14, 8.81, 6.8], [4.38, 2.06, 7.93], [9.55, 10.07, 3.73], [3.85, 0.63, 5.44], [6.63, 0.8, 3.88], [9.07, 3.89, 8.09], [6.35, 0.04, 6.71], [6.68, 8.22, 7.95], [4.78, 4.37, 9.98]], "Y": [[9.42, 2.2, 4.45], [1.35, 0.1, 2.74], [7.86, 6.37, 3.71], [2.68, 3.25, 4.69], [2.87, 7.02, 4.24], [5.05, 5.6, 6.49], [1.03, 10.34, 6.7]]}}, "density": {"method": "The volume that VASP's r²SCAN+rVV10 gave after the learned potential's quench.", "known_error": "It was 4% from the measured density (root mean square) in 45 oxide glasses and dense films.", "g_per_cm3": 3.08}, "thermal_conductivity": {"method": "Calculated by the harmonic theory of Allen and Feldman, in r²SCAN+rVV10 without spin, by our plane-wave PAW DFT code. That relaxed the cell's atoms again at its volume, to 0.003 eV/Å, and found its force constants by perturbation theory, at 500 eV and Γ. They were interpolated to 4×4×4 wavevectors, with the long-ranged forces of the Born charges. A mode's diffusivity sums its couplings to the others by the heat flux, and we gave that sum's delta function a Gaussian's standard deviation of 1.6 meV, which is four spacings of the lower half of the modes. The modes have Bose–Einstein statistics, and the structure is frozen at every temperature. Anharmonicity, the long free paths of sound waves, any electrons' heat and a film's interfaces are left out.", "known_error": "It usually reads low, and it failed its check on films. For about 55 bulk oxide glasses at room temperature, it gave a median 0.8 of the measured value, and 0.65 to 1.1 for eight in ten. About a quarter of those were measured as diffusivities, which we multiplied by our own heat capacities. For 19 oxide and nitride films the median was 0.8 too, but that range was 0.5 to 1.6, and it predicted the changes between one laboratory's films no better than assuming none. In–Zn and In–Ga–Zn oxides read 0.45 to 0.75, and no oxide of Hf or Zr could be checked. Other temperatures are nearly unchecked, and the cold values can be much lower still, as Si₃N₄'s was at 100 K.", "at_300_k_w_per_m_k": 0.847, "along_x_y_and_z_at_300_k_w_per_m_k": [0.846, 0.791, 0.904], "by_temperature_w_per_m_k": {"100 K": 0.377, "150 K": 0.549, "200 K": 0.677, "250 K": 0.774, "300 K": 0.847, "400 K": 0.948, "500 K": 1.01, "600 K": 1.05}}, "dielectric_response": {"method": "Perturbation theory in r²SCAN+rVV10 by our DFT code, on a shifted 2×2×2 mesh, with the ions' part from the harmonic modes at Γ. One soft mode can dominate that part in a cell.", "known_error": "These weren't themselves checked against measurements. In 356 oxide cells both constants were a median 2% above those of a method in VASP, whose static constant erred by about 25% against measured oxides. That one was 1.6 to 1.8 times too high for five of nine films with much La or Zr, and only 0.4 to 0.6 of the four highest measured constants, those of Nb₂O₅, SrTa₂O₆, LaLuO₃ and a bismuth borate.", "electronic_dielectric_constant": 3.18, "static_dielectric_constant": 7.81, "mean_born_charges_e": {"B": 2.03, "N": -2.26, "O": -1.94, "Si": 3.2, "Y": 3.65}}, "run_times": ["r²SCAN+rVV10 relaxation, perturbation theory with a field and Allen–Feldman sums in our DFT code (97 atoms): 395 s on 16 vCPUs (AMD EPYC)."]}